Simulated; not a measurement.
{"material": "amorphous SiO₂/largely crystalline HfO₂ with an oxide layer of 50% Nb and 50% Sc, at 10.9×10¹⁴ cations/cm²", "family": "thinner and thicker dipole layers between amorphous silica and largely crystalline hafnia", "design": {"dopant": "Nb", "codopant": "Sc", "share": 50, "cations": 12}, "added_cations_1e14_per_cm2": {"Nb": 5.44, "Sc": 5.44}, "method": "Learned potentials made this structure. NEP89 quenched the two films, and PET-MAD relaxed them, and then, with every mass set to 25 u, melted the middle of the stack at 5000 K, held it at 3200 K for 4.5 ps, cooled it to 1400 K in 9 ps and then to 100 K, and relaxed it. r²SCAN at 500 eV (PAW, Γ point, dipole correction) then relaxed it for up to 12 steps, towards 0.12 eV/Å. Atoms tagged 0 stayed where the potentials put them, and those tagged 2 moved as one body. The undoped stacks' and crystalline oxides' values were calculated beforehand in the DFT code, with the same PAW files. A threshold shift is the vacuum step of a blank, which is the same stack with a layer of HfO₂, less this stack's. The blank's layer has as many cations as this one. What HSE06 adds to the blank is taken from a blank with eight. No cell was tested for whether bonds still join the silica to the hafnia.", "check_against_measurements": "At this dose the method failed its check. With La, Al and Y, mean shifts from the blank were 0.37 V off, where predicting no shift gives 0.29, though the three came out in the measured order. From the stack with no layer, which wasn't the check's zero, they were 0.20 V off. The measured values were interpolated or scaled from other doses, and the other elements and quantities are unchecked at this one. No measured shift was compared for Nb. Measured with Sc alone, in other stacks: −0.05 V for a whole film of its oxide, with fixed charge taken out (Adachi et al., ECS Transactions 11(4), 157, 2007).", "limits": "There is no silicon channel, gate metal or fixed charge, and the layer was put at the interface by hand. The potentials have no explicit long-range electrostatics. PET-MAD's energies favour large dipoles more than r²SCAN's do, so it probably exaggerates differences between layers. The slab's free faces can set its gap. The melt's height is fixed by an assumed volume for each oxide, which the added thickness mostly repeats.", "note": "This is one small glass. Its step scatters from glass to glass by 0.6 to 1.2 V, depending on the layer, so only the mean of many is a prediction. A state's shares are as the DFT code divides it among the atoms, and another division would give other shares.", "zero_of_the_shifts": "The blank only adds HfO₂ to HfO₂, which should shift nothing, yet its vacuum step lies 0.41 ± 0.05 V from that of the stack with no layer, for an unknown cause. So the zero of these shifts is unsure by about that much, and those from the blank were mostly more negative than the measured ones. This layer's mean shift is negative from the blank and positive from the stack with no layer, so the calculation doesn't show which way it moves a threshold.", "threshold_shift_of_all_cells_V": {"mean": -0.199, "standard_error": 0.065, "cells": 128, "mean_from_the_stack_with_no_layer": 0.211}, "r2SCAN": {"vacuum_step_hafnia_less_silica_eV": -1.046, "slab_gap_eV": 3.256, "highest_filled_state_shares": {"Si": 0.0, "O": 0.93, "Hf": 0.01, "Nb": 0.02, "Sc": 0.04}, "lowest_empty_state_shares": {"Si": 0.03, "O": 0.32, "Hf": 0.0, "Nb": 0.65, "Sc": 0.01}, "threshold_shift_V": -0.559, "largest_force_left_eV_per_angstrom": 1.034, "dopants": {"Nb": {"effective_coordination_number": 4.55, "oxygen_bond_angstrom": 1.908, "share_of_its_oxygens_on_Si": 0.26, "share_of_its_oxygens_on_Hf": 0.41}, "Sc": {"effective_coordination_number": 5.06, "oxygen_bond_angstrom": 2.088, "share_of_its_oxygens_on_Si": 0.24, "share_of_its_oxygens_on_Hf": 0.56}}, "Si_O_Si_bridges": 42, "oxygens_on_one_Si": 12, "O_O_bonds": 0}, "structure_from_the_learned_potentials": {"cell_angstrom": [10.5, 10.5, 30.0], "elements": "Si Si Si O Si O Si O O O O Si Si Si Si O O Si O Si Si O O Si O Si O O Si O O Si O Si O Si Si O Si Si Si O O O O O O O O Si O O O O Si O O O O O O O O O O O O O O O O O O Hf Hf O O O O O O O O O Hf O O O O O O O O Hf O O O Hf O Hf O O Hf O Hf Hf Hf O O O Hf O O Hf Hf O O Hf O O Hf Hf O O O Hf Hf O O Hf Hf O Hf O O O O Hf Hf O O Hf O O Nb O O Sc Nb O Sc O O O O O O Sc Sc O O O Sc O Nb Nb O O O O Nb O O Nb O Sc O O O O", "tags": "101111000111011101011101101001101000010001110000010101001001000001010111211112112111222122212111221211221122222222112222112121111211212112121221111111111111111111111111111111111111", "positions_angstrom": [[3.019, 6.833, 11.249], [4.583, 10.281, 5.935], [5.566, 7.935, 10.793], [2.869, 0.514, 9.44], [9.884, 7.969, 14.374], [8.242, 3.892, 9.926], [7.96, 3.932, 8.32], [3.571, 0.845, 5.177], [2.392, 4.998, 7.439], [1.037, 0.298, 11.164], [5.841, 7.117, 9.404], [8.168, 7.089, 11.807], [2.43, 1.911, 5.694], [5.185, 2.368, 10.313], [7.241, 4.596, 13.48], [5.679, 3.865, 10.776], [4.439, 0.126, 7.538], [1.598, 5.904, 13.982], [9.932, 1.533, 7.193], [7.212, 3.275, 11.002], [9.888, 3.856, 14.49], [4.584, 6.965, 11.643], [4.771, 2.489, 8.716], [10.112, 10.401, 10.505], [7.396, 5.79, 12.376], [3.667, 1.329, 8.339], [2.98, 6.265, 9.7], [2.744, 3.464, 5.266], [8.448, 7.494, 6.492], [9.155, 7.64, 12.955], [6.724, 1.726, 10.624], [3.612, 7.319, 6.222], [2.332, 6.084, 12.524], [7.721, 10.218, 5.753], [0.664, 5.128, 5.573], [2.115, 6.365, 8.27], [6.062, 6.389, 7.96], [7.657, 3.293, 12.533], [2.249, 4.91, 5.814], [8.604, 1.15, 8.047], [9.87, 1.815, 5.589], [2.325, 2.831, 13.128], [10.29, 8.931, 9.893], [8.941, 6.803, 10.388], [9.361, 3.34, 5.252], [0.924, 1.578, 5.124], [7.606, 2.42, 7.862], [9.434, 7.773, 7.77], [8.337, 8.736, 5.451], [9.929, 7.483, 9.272], [4.711, 6.505, 7.1], [4.884, 9.431, 10.878], [7.852, 10.403, 7.366], [9.918, 9.62, 14.462], [9.651, 4.77, 5.996], [9.295, 4.494, 7.568], [0.654, 6.49, 8.973], [6.132, 10.405, 5.408], [3.072, 6.178, 5.166], [0.455, 4.766, 13.709], [4.128, 8.732, 5.636], [7.008, 7.414, 7.186], [8.808, 6.131, 5.661], [6.715, 4.896, 7.95], [2.352, 7.602, 7.232], [9.117, 10.485, 11.806], [8.712, 0.802, 5.01], [2.408, 8.368, 11.13], [2.51, 1.845, 7.321], [9.267, 0.838, 9.487], [7.011, 8.193, 11.508], [5.043, 1.746, 14.023], [8.652, 1.736, 24.917], [3.41, 6.944, 20.74], [8.428, 10.487, 20.86], [5.297, 9.292, 14.085], [9.823, 2.322, 13.902], [8.622, 3.486, 22.962], [7.501, 5.314, 17.496], [9.122, 1.609, 17.821], [0.967, 8.722, 24.99], [4.622, 8.639, 21.257], [7.543, 7.608, 18.914], [3.38, 2.641, 15.771], [4.776, 5.224, 23.446], [8.655, 8.728, 24.926], [8.619, 10.475, 22.97], [2.103, 8.581, 21.022], [5.896, 3.477, 23.15], [3.406, 1.728, 24.929], [8.625, 6.986, 22.961], [4.222, 1.71, 21.28], [0.652, 6.98, 23.161], [3.249, 3.632, 20.922], [7.132, 3.233, 19.097], [9.772, 5.208, 21.312], [3.408, 8.719, 24.917], [7.366, 6.977, 24.543], [1.533, 3.111, 20.085], [10.032, 5.232, 23.448], [4.697, 4.879, 17.231], [7.312, 5.359, 20.588], [7.36, 3.482, 24.543], [3.373, 6.957, 22.969], [8.528, 7.019, 20.756], [3.251, 10.314, 20.91], [10.032, 8.727, 23.46], [3.366, 10.481, 22.972], [3.367, 3.468, 22.963], [3.406, 5.215, 24.923], [10.032, 1.729, 23.455], [0.965, 1.73, 24.985], [0.962, 5.23, 24.981], [7.363, 10.479, 24.551], [5.972, 8.801, 19.551], [10.1, 6.957, 19.394], [0.644, 3.479, 23.164], [2.117, 10.475, 24.56], [6.216, 8.725, 24.974], [0.645, 10.477, 23.177], [8.345, 3.574, 20.78], [7.585, 7.197, 16.912], [6.211, 5.228, 24.972], [9.785, 10.251, 19.385], [8.652, 5.236, 24.913], [0.707, 5.19, 19.649], [3.238, 6.204, 17.311], [4.632, 3.417, 19.477], [6.536, 9.25, 17.046], [2.115, 6.971, 24.553], [0.69, 8.752, 19.585], [7.258, 8.738, 21.098], [4.775, 1.729, 23.452], [7.102, 0.1, 19.259], [6.213, 1.734, 24.976], [9.692, 1.76, 21.15], [1.511, 1.798, 17.594], [4.784, 8.723, 23.45], [0.183, 1.684, 19.237], [5.891, 10.478, 23.166], [9.821, 8.716, 21.324], [2.116, 3.475, 24.551], [5.898, 6.974, 23.152], [4.548, 5.271, 21.3], [2.15, 0.172, 16.803], [7.417, 0.467, 13.868], [4.626, 10.439, 19.467], [1.76, 3.58, 16.438], [5.689, 1.773, 19.618], [1.8, 4.802, 17.927], [5.966, 5.017, 18.945], [2.195, 6.988, 19.022], [0.864, 7.333, 14.316], [1.681, 0.311, 19.856], [6.014, 7.123, 15.758], [1.234, 9.298, 17.612], [9.723, 3.742, 19.169], [5.55, 0.303, 12.751], [7.355, 0.765, 17.25], [3.955, 10.342, 16.566], [3.464, 7.824, 16.202], [3.304, 10.466, 12.954], [8.53, 3.517, 17.337], [7.079, 1.787, 21.094], [3.108, 1.645, 14.092], [9.148, 0.577, 13.554], [9.093, 7.506, 15.696], [8.494, 4.668, 14.513], [2.072, 5.381, 21.072], [2.358, 5.423, 15.367], [2.904, 10.193, 11.137], [5.606, 1.626, 17.768], [5.896, 4.445, 14.288], [5.048, 8.76, 15.787], [7.274, 2.515, 16.148], [5.408, 3.24, 15.769], [1.663, 0.565, 15.068], [4.283, 1.47, 11.284], [4.809, 7.027, 19.064], [10.271, 3.718, 16.062]]}, "structure_after_r2SCAN": {"cell_angstrom": [10.5, 10.5, 30.0], "elements": "Si Si Si O Si O Si O O O O Si Si Si Si O O Si O Si Si O O Si O Si O O Si O O Si O Si O Si Si O Si Si Si O O O O O O O O Si O O O O Si O O O O O O O O O O O O O O O O O O Hf Hf O O O O O O O O O Hf O O O O O O O O Hf O O O Hf O Hf O O Hf O Hf Hf Hf O O O Hf O O Hf Hf O O Hf O O Hf Hf O O O Hf Hf O O Hf Hf O Hf O O O O Hf Hf O O Hf O O Nb O O Sc Nb O Sc O O O O O O Sc Sc O O O Sc O Nb Nb O O O O Nb O O Nb O Sc O O O O", "tags": "101111000111011101011101101001101000010001110000010101001001000001010111211112112111222122212111221211221122222222112222112121111211212112121221111111111111111111111111111111111111", "positions_angstrom": [[3.161, 6.837, 11.106], [4.583, 10.281, 5.935], [5.658, 8.02, 10.727], [2.859, 0.513, 9.438], [10.296, 7.937, 14.139], [8.236, 3.888, 9.916], [7.96, 3.932, 8.32], [3.571, 0.845, 5.177], [2.392, 4.998, 7.439], [0.936, 0.294, 11.229], [5.892, 7.134, 9.388], [8.25, 7.139, 11.766], [2.43, 1.911, 5.694], [5.113, 2.443, 10.33], [7.385, 4.664, 13.439], [5.67, 3.912, 10.782], [4.439, 0.126, 7.538], [1.86, 5.754, 13.682], [9.932, 1.533, 7.193], [7.204, 3.311, 11.002], [10.093, 3.889, 14.262], [4.679, 7.083, 11.598], [4.771, 2.489, 8.716], [9.977, 10.417, 10.596], [7.456, 5.869, 12.34], [3.667, 1.329, 8.339], [3.117, 6.287, 9.575], [2.744, 3.464, 5.266], [8.448, 7.494, 6.492], [9.319, 7.673, 12.849], [6.657, 1.762, 10.621], [3.612, 7.319, 6.222], [2.554, 5.879, 12.228], [7.721, 10.218, 5.753], [0.664, 5.128, 5.573], [2.115, 6.365, 8.27], [6.062, 6.389, 7.96], [7.736, 3.347, 12.487], [2.249, 4.91, 5.814], [8.604, 1.15, 8.047], [9.87, 1.815, 5.589], [2.712, 3.086, 13.125], [10.175, 8.956, 9.956], [8.948, 6.76, 10.335], [9.361, 3.34, 5.252], [0.924, 1.578, 5.124], [7.606, 2.42, 7.862], [9.434, 7.773, 7.77], [8.337, 8.736, 5.451], [9.925, 7.508, 9.276], [4.711, 6.505, 7.1], [4.959, 9.511, 10.737], [7.852, 10.403, 7.366], [10.659, 9.541, 14.112], [9.651, 4.77, 5.996], [9.295, 4.494, 7.568], [0.703, 6.559, 9.033], [6.132, 10.405, 5.408], [3.072, 6.178, 5.166], [0.626, 4.742, 13.396], [4.128, 8.732, 5.636], [7.008, 7.414, 7.186], [8.808, 6.131, 5.661], [6.715, 4.896, 7.95], [2.352, 7.602, 7.232], [8.974, 10.564, 11.913], [8.712, 0.802, 5.01], [2.445, 8.334, 11.041], [2.51, 1.845, 7.321], [9.2, 0.852, 9.521], [7.121, 8.281, 11.413], [5.5, 1.64, 13.573], [9.053, 1.796, 24.513], [3.807, 7.014, 20.33], [8.802, 10.533, 20.45], [5.773, 9.33, 13.638], [10.039, 2.366, 13.674], [9.023, 3.547, 22.558], [7.782, 5.387, 17.201], [9.505, 1.69, 17.444], [1.368, 8.782, 24.586], [5.018, 8.713, 20.851], [7.926, 7.621, 18.592], [3.838, 2.526, 15.532], [5.178, 5.284, 23.043], [9.057, 8.789, 24.522], [9.02, 10.536, 22.566], [2.503, 8.624, 20.593], [6.297, 3.538, 22.746], [3.807, 1.789, 24.525], [9.026, 7.046, 22.557], [4.633, 1.754, 20.881], [1.053, 7.041, 22.757], [3.632, 3.678, 20.524], [7.496, 3.306, 18.773], [10.187, 5.268, 20.924], [3.809, 8.78, 24.513], [7.767, 7.038, 24.139], [1.898, 3.176, 19.753], [10.433, 5.293, 23.044], [5.029, 4.94, 16.98], [7.722, 5.415, 20.277], [7.762, 3.542, 24.139], [3.774, 7.018, 22.565], [8.927, 7.094, 20.372], [3.638, 10.37, 20.52], [10.433, 8.788, 23.056], [3.768, 10.541, 22.568], [3.768, 3.529, 22.559], [3.807, 5.276, 24.519], [10.434, 1.79, 23.051], [1.366, 1.79, 24.581], [1.364, 5.29, 24.577], [7.765, 10.54, 24.147], [6.361, 8.873, 19.105], [10.496, 7.022, 19.004], [1.045, 3.54, 22.76], [2.518, 10.536, 24.156], [6.618, 8.786, 24.57], [1.046, 10.537, 22.773], [8.75, 3.629, 20.42], [7.972, 7.236, 16.587], [6.612, 5.289, 24.568], [10.152, 10.296, 18.958], [9.054, 5.297, 24.51], [1.101, 5.249, 19.262], [3.548, 6.209, 16.931], [5.001, 3.435, 19.086], [6.744, 9.105, 16.838], [2.517, 7.032, 24.15], [1.073, 8.831, 19.182], [7.648, 8.824, 20.696], [5.176, 1.79, 23.049], [7.479, 0.166, 18.833], [6.614, 1.795, 24.572], [10.07, 1.816, 20.766], [1.975, 1.877, 17.342], [5.185, 8.784, 23.046], [0.566, 1.746, 18.871], [6.292, 10.539, 22.762], [10.228, 8.785, 20.923], [2.517, 3.536, 24.148], [6.299, 7.034, 22.748], [4.977, 5.325, 20.853], [2.638, 0.322, 16.418], [8.179, 0.271, 14.671], [4.964, 10.504, 19.033], [2.112, 3.522, 16.031], [6.08, 1.792, 19.242], [2.153, 4.777, 17.534], [6.3, 5.108, 18.756], [2.562, 7.023, 18.602], [1.214, 7.217, 13.977], [2.007, 0.383, 19.592], [6.63, 7.194, 15.175], [1.738, 9.45, 17.244], [10.104, 3.802, 18.819], [5.921, 0.232, 12.291], [7.788, 0.87, 16.762], [4.359, 10.292, 15.974], [3.961, 7.691, 15.669], [3.317, 10.407, 12.884], [8.885, 3.642, 17.072], [7.454, 1.8, 20.711], [3.587, 1.757, 13.743], [9.615, 0.527, 13.646], [9.597, 7.592, 15.544], [8.724, 4.752, 14.361], [2.492, 5.446, 20.659], [2.666, 5.34, 15.043], [2.821, 10.174, 11.132], [5.989, 1.693, 17.374], [6.044, 4.48, 14.229], [5.486, 8.702, 15.326], [7.647, 2.689, 15.868], [5.737, 3.331, 15.812], [1.948, 0.896, 14.804], [4.177, 1.567, 11.286], [5.176, 7.087, 18.69], [10.604, 3.771, 15.791]]}, "run_times": ["melt and quench of 2 cells with the learned potential PET-MAD, 64 runs (180 atoms): 2,268 to 5,567 s each on 4 vCPUs (AMD EPYC, Intel Xeon).", "r²SCAN relaxation, 128 runs (180 atoms): 93 to 1,139 s each on 16 vCPUs (AMD EPYC, Intel Xeon).", "HSE06 single point, 4 runs (180 atoms): 490 to 1,133 s each on 16 vCPUs (AMD EPYC, Intel Xeon)."]}